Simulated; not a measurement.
{"conductor": "MoP (WC type)", "space_group": "P-6m2 (187)", "shape": "a free-standing wire along [10-10]", "atoms_in_the_bare_cut's_repeat": "Mo3P3", "nominal_diameter_nm_at_r²SCAN's_lattice": 0.44, "series": ["The wires of MoP (WC type) along [10-10]"], "about": "The ballistic conductance counts the channels that are open along the current, with the atoms at rest. It's the most that this perfect periodic structure could pass, with ideal contacts, and isn't a resistivity: a real line conducts far less once it's longer than a mean free path, and roughness can scatter its surface's states most.", "method": "Plane-wave PAW DFT in VASP, in r²SCAN, PBEsol and RPBE, at 450 eV, with the datasets P and Mo_pv, about 11 Å of vacuum and no dipole correction. The structure is r²SCAN's, and in PBEsol and RPBE it's scaled evenly to that method's own bulk volume, without being relaxed again. The self-consistent run, which gives the work function, has a Gaussian smearing of 0.06 eV, and k-points that span 60 Å or more. In its fixed potential we took the bands and their slopes at 45 k-points in r²SCAN, on a mesh that is 4 times as fine near the Fermi level. Our own script then continued each level linearly across its cell of that mesh, found the chemical potential at 300 K, and averaged the number of open channels over the electrons' energies. The bulk's values are calculated likewise, along the same direction. The nominal diameter and cross-section are those of a cylinder that holds the conductor's atoms at the bulk's mean volume for an atom. The excess energy is at 0 K, over as much of the bulk crystal as its atoms make. 1 fΩ m² is 10⁻¹⁵ Ω m², and one quantum is 77.5 µS.", "structure_found_by": "Of the round cuts of about this diameter through the crystal, we took the one that breaks the fewest bonds for its girth and keeps near the formula, by a count of bonds and not by DFT. It keeps r²SCAN's bulk lattice along its axis, in the shortest repeat. PBEsol relaxed all its atoms, both as cut and from a shaken start with no symmetry. The shaken one ended no lower, to within 4 meV, so r²SCAN then relaxed the other. Longer repeats and other packings weren't searched, so it needn't be the lowest form, and a real wire might reconstruct or break up. r²SCAN's relaxation has 0.1 eV of smearing, and k-points that span 40 Å or more. With those it also tried a start with parallel moments and one with mixed signs. The cell is 0.093 eV lower with moments, so it was relaxed again with them, and the other methods start from those. Each method's final run also started from larger moments, whose state is taken, with no further relaxation, if it's over 3 meV lower. r²SCAN was also searched again with its final run's settings, from parallel and mixed moments, and the lowest settled state is taken if it's over 3 meV lower, in that method alone and with no further relaxation. Another magnetic order may be lower still.", "tests": "Our sums gave free electrons' exact conductance within 1% in one, two and three dimensions, but they can miscount at a node or a small gap, usually upwards, unless the mesh there is very fine. Several metals' bulk conductances are within about 1% of those that a second code, our DFT code, gave by another method, and CoSi's and CuAl2's within 3%. A finer mesh moved most tested bulks' by at most about 1%. In six wires, of Cu, Ru, Mo, NiAl, CoSi and NbAs, a cutoff of 600 eV, 5 Å more vacuum or denser k-points in the self-consistent run moved r²SCAN's conductance by at most 1.3%, its excess energy by 0.2% and its work function by 0.09 eV (2%). Two other settings matter more. ", "lab_check": "The conductance hasn't been checked against measurements. The work functions missed our check, on 24 clean faces of ten elements, in films of 1.5 nm or more, against Derry, Kern and Worth's recommended values (as arXiv:1902.07811 quotes them). On average r²SCAN's were 0.28 eV (5.9%) off, PBEsol's 0.20 eV (4.2%) and RPBE's 0.41 eV (8.7%), mostly too low, where our mark was 5%. Their changes between faces were 38 to 43% off, against a mark of 35%, though about 89% had the right sign.", "doubts": ["Some of these results are doubtful; see the notes after them."], "results": {"r²SCAN": {"ballistic_conductance_along": {"[10-10]": {"in_quanta_of_2e2_over_h": 0.993, "per_area_of_the_cross_section_per_fOhm_m2": 0.498, "the_bulk's_per_fOhm_m2": 0.593, "over_the_bulk's": 0.84, "quanta_with_the_chemical_potential_shifted_by_eV": {"-0.2": 0.738, "-0.1": 0.989, "+0.1": 0.809, "+0.2": 0.705}, "percent_in_the_up_spin": 100, "conductivity_over_the_bulk's_if_all_states_had_one_lifetime": 0.439}}, "density_of_states_at_the_chemical_potential_per_eV_and_atom_of_the_conductor": 0.427, "the_bulk's_density_of_states": 0.369, "work_function_eV": 4.62, "excess_energy_eV_per_atom": 1.72, "excess_energy_per_nominal_surface_J_m2": 2.12, "moments_in_the_atoms'_spheres_muB": {"least": -0.06, "most": 0.49, "sum": 0.79}, "another_state_of_the_spins": {"from": "larger starting moments", "the_cell's_energy_over_the_state_above_eV": 0.028, "moments_muB": {"least": -0.24, "most": 0.59, "sum": 0.24}}}, "PBEsol": {"lengths_scaled_by": 0.993, "ballistic_conductance_along": {"[10-10]": {"in_quanta_of_2e2_over_h": 1.08, "per_area_of_the_cross_section_per_fOhm_m2": 0.55, "the_bulk's_per_fOhm_m2": 0.62, "over_the_bulk's": 0.888, "quanta_with_the_chemical_potential_shifted_by_eV": {"-0.2": 0.824, "-0.1": 0.996, "+0.1": 2.03, "+0.2": 2.09}, "percent_in_the_up_spin": 94, "conductivity_over_the_bulk's_if_all_states_had_one_lifetime": 0.479}}, "density_of_states_at_the_chemical_potential_per_eV_and_atom_of_the_conductor": 0.504, "the_bulk's_density_of_states": 0.384, "work_function_eV": 4.5, "excess_energy_eV_per_atom": 1.922, "excess_energy_per_nominal_surface_J_m2": 2.4, "moments_in_the_atoms'_spheres_muB": {"least": -0.02, "most": 0.38, "sum": 0.71}}, "RPBE": {"lengths_scaled_by": 1.0061, "ballistic_conductance_along": {"[10-10]": {"in_quanta_of_2e2_over_h": 0.996, "per_area_of_the_cross_section_per_fOhm_m2": 0.494, "the_bulk's_per_fOhm_m2": 0.597, "over_the_bulk's": 0.827, "quanta_with_the_chemical_potential_shifted_by_eV": {"-0.2": 0.646, "-0.1": 0.976, "+0.1": 0.943, "+0.2": 1.46}, "percent_in_the_up_spin": 100, "conductivity_over_the_bulk's_if_all_states_had_one_lifetime": 0.44}}, "density_of_states_at_the_chemical_potential_per_eV_and_atom_of_the_conductor": 0.45, "the_bulk's_density_of_states": 0.408, "work_function_eV": 4.43, "excess_energy_eV_per_atom": 1.455, "excess_energy_per_nominal_surface_J_m2": 1.77, "moments_in_the_atoms'_spheres_muB": {"least": -0.04, "most": 0.46, "sum": 0.77}}, "PBEsol+SOC": {"no_result": "It's magnetic in PBEsol, and we added spin–orbit coupling only where there are no moments."}}, "agreement_on_the_conductance_per_area": {"[10-10]": {"range_across_methods_as_percent_of_their_mean": 11, "it_is": "below the bulk's in every method"}}, "inside_the_wire": {"about": "In r²SCAN. The shares of the conductance along [10-10] weigh each state by its projections on the atoms' spheres, which favour d orbitals.", "a_bond_joins_atoms_of_the_ideal_cut_within_A": 2.94, "percent_of_the_bulk's_bonds_lost": 56, "mean_change_in_a_bond's_length_percent": -2.5, "widest_distance_across_between_nuclei_A": 3.3, "percent_of_atoms_that_lost_a_bond": 100, "percent_of_the_conductance_on_those": 100}, "structure_in_r²SCAN": {"repeat_A": [[5.6048, 0.0, 0.0]], "currents'_directions": {"[10-10]": [1.0, 0.0, 0.0]}, "atoms_A": [["Mo", 0.112, 3.622, 6.116], ["P", 3.973, 5.183, 5.502], ["Mo", 2.805, 3.908, 7.186], ["Mo", 2.483, 3.337, 5.06], ["P", 3.974, 1.962, 6.368], ["P", 0.666, 4.187, 8.219]], "their_moments_muB": [0.51, 0.0, 0.22, 0.14, 0.0, -0.06]}, "notes_on_the_results": {"doubts": ["An atom moved by 1.0 Å from the ideal cut, so this has partly rebuilt itself, and may no longer have the named faces or the crystal's packing.", "It has moments in r²SCAN, unlike the bulk in these runs. r²SCAN tends to overestimate a metal's moments, so they may be too large or spurious.", "In r²SCAN two starts ended in different states of the spins. ", "In PBEsol the conductance changes by over half within 0.1 eV of the chemical potential, so a small error in the levels would move it much."]}, "run_times": ["r²SCAN relaxation of a bulk crystal, in VASP, 2 runs (2 atoms): 23 to 80 s each on 16 vCPUs (AMD EPYC).", "r²SCAN bands of a bulk crystal, in VASP (2 atoms): 307 s on 16 vCPUs (AMD EPYC).", "PBEsol relaxation of a bulk crystal, in VASP, 2 runs (2 atoms): 12 to 25 s each on 16 vCPUs (AMD EPYC).", "PBEsol bands of a bulk crystal, in VASP (2 atoms): 85 s on 16 vCPUs (Intel Xeon).", "RPBE relaxation of a bulk crystal, in VASP, 2 runs (2 atoms): 9 to 28 s each on 16 vCPUs (AMD EPYC).", "RPBE bands of a bulk crystal, in VASP (2 atoms): 112 s on 16 vCPUs (AMD EPYC).", "PBEsol bands with spin–orbit coupling of a bulk crystal, in VASP (2 atoms): 344 s on 16 vCPUs (AMD EPYC).", "PBEsol relaxation of a wire, in VASP, 2 runs (6 atoms): 202 to 231 s each on 16 vCPUs (AMD EPYC).", "r²SCAN relaxation of a wire, in VASP, 2 runs (6 atoms): 62 to 276 s each on 16 vCPUs (Intel Xeon).", "r²SCAN single point of a wire, in VASP, 5 runs (6 atoms): 88 to 253 s each on 16 vCPUs (AMD EPYC, Intel Xeon).", "r²SCAN bands of a wire, in VASP (6 atoms): 825 s on 16 vCPUs (Intel Xeon).", "r²SCAN single point of a bulk crystal, in VASP (2 atoms): 176 s on 16 vCPUs (Intel Xeon).", "PBEsol bands of a wire, in VASP (6 atoms): 407 s on 16 vCPUs (Intel Xeon).", "PBEsol single point of a wire, in VASP (6 atoms): 77 s on 16 vCPUs (AMD EPYC).", "PBEsol single point of a bulk crystal, in VASP (2 atoms): 46 s on 16 vCPUs (AMD EPYC).", "RPBE bands of a wire, in VASP (6 atoms): 360 s on 16 vCPUs (Intel Xeon).", "RPBE single point of a wire, in VASP (6 atoms): 58 s on 16 vCPUs (AMD EPYC).", "RPBE single point of a bulk crystal, in VASP (2 atoms): 57 s on 16 vCPUs (AMD EPYC)."]}